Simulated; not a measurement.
{"formula": "CaV3O7", "space_group": "Pnma", "property": "Bader charges", "method": {"name": "r²SCAN+U (U = 1 eV on V), with Bader's analysis of the density", "program": "our DFT code", "known_error": "In our tests on over 100 crystals, our DFT code's and VASP's mean charges of an element differed by 0.01 e in the median, and by about 0.3 e at most, in perchlorates, where our DFT code's match a calculation with all the electrons."}, "notes": ["Sites are numbered by element in the order of the structure's list, and are given only where an element's atoms differ by 0.05 e or more.", "A Bader charge is not an oxidation state: in a salt it's usually smaller, and in an alloy it also counts how the atoms share the space.", "Our own script averages the atoms' charges, and gives any maximum of the density on a bond between two like atoms of a non-metal or metalloid to those atoms.", "The remaining notes are on the crystal's structure and ground state.", "r²SCAN+U can choose the wrong magnetic order, or give one to a crystal that really has none.", "A U can give moments to a compound with one d electron that really has none, as it does the metal SrVO₃, and VO₂, whose ions really pair."], "caution": "The crystal's structure or ground state is in some doubt; see the notes after the results.", "values": {"mean_charges_e": {"Ca": 1.66, "V": 2.11, "O": -1.14}, "charges_of_unlike_sites_e": {"O1": -0.97, "O2": -0.98, "O3": -1.26, "O4": -1.27}, "mean_basin_volumes_Å3": {"Ca": 12.0, "V": 8.0, "O": 15.3}}, "structure": {"cell": {"a": 10.5, "b": 10.348, "c": 5.275}, "sites": [["Ca", "4c", 0.0819, 0.25, 0.1941], ["V", "4c", 0.2897, 0.25, 0.7034], ["V", "8d", 0.1863, 0.5213, 0.7123], ["O", "4c", 0.4439, 0.25, 0.6878], ["O", "8d", 0.0397, 0.5677, 0.7307], ["O", "8d", 0.2202, 0.1198, 0.4707], ["O", "8d", 0.2263, 0.1201, 0.9463]], "relaxed_in": "r²SCAN+U (U = 1 eV on V)", "starting_structure": "a measured one from the Crystallography Open Database"}, "ground_state": {"method": "r²SCAN+U", "program": "our DFT code", "energy_above_hull_meV_per_atom": 0, "magnetic_order": "antiferromagnetic", "kind_of_order_is_decided_in_this_method": false}, "notes_on_the_results": {"notes": ["The remaining notes are on the crystal's structure and ground state.", "The magnetic order is undecided, since the lowest states are too close to rank with confidence."]}, "run_times": {"this_property": ["Our DFT code, r²SCAN+U single point with Bader charges (44 atoms, 72 k-points, spin-polarised): 2.5 min on 16 vCPUs (Intel Xeon)."]}}